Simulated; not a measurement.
{"formula": "CrW3S8", "space_group": "P-6m2", "property": "relaxed structure and formation energy", "method": {"name": "r²SCAN+rVV10", "program": "our DFT code", "known_error": "On layered crystals in our tests, it missed measured formation enthalpies by 0.08 eV per atom and volumes by 1.9% on average. Its competing phases and elements may have used any of our builds. Put on one zero, their energies agreed within 0.13 meV per atom in nine of ten, but about one magnetic run in fifty ended in another state."}, "notes": ["A learned potential took the relaxation's first steps, and DFT finished it. No distortion of lower symmetry was looked for, except any that an order of spins or orbitals brings, so the crystal may be unstable against one.", "The values with spin–orbit coupling rest on a further run, with no atom moved and the spins started along c. All the others leave it out. In our tests on six compounds, our DFT code and VASP differed by 0.01 eV per atom on average in the coupling's effect on the formation energy.", "The hull is built from a list of measured and predicted phases of these elements, in the same method. Most of those were relaxed by a learned potential and then loosely by DFT, which in a few left the potential's cell as it was.", "In our tests the cohesive energies of 22 transition metals missed by 0.4 eV per atom on average, and a compound carries its elements' errors in proportion.", "A label such as W1 counts that element's sites, in the structure's order.", "The formation energy is relative to antiferromagnetic bcc Cr, bcc W and orthorhombic S₈.", "r²SCAN+rVV10 can give a metal moments that are too large, or that the real one lacks, and can choose the wrong order."], "caution": "Some of these results are doubtful; see the notes after them.", "structure": {"cell": {"a": 3.165, "c": 24.793}, "sites": [["Cr", "1a", 0, 0, 0], ["W", "1d", "1/3", "2/3", 0.5], ["W", "2g", 0, 0, 0.2488], ["S", "2g", 0, 0, 0.437], ["S", "2h", "1/3", "2/3", 0.0582], ["S", "2i", "2/3", "1/3", 0.1857], ["S", "2i", "2/3", "1/3", 0.3118]], "relaxed_in": "r²SCAN+rVV10", "before_relaxation": {"source": "a calculated one, made by putting other elements into a structure from the Materials Project or the Crystallography Open Database and relaxing it with the learned potential PET-OMat", "space_group": "P-6m2", "cell": {"a": 3.157, "c": 28.301}, "sites": [["Cr", "1a", 0, 0, 0], ["W", "1d", "1/3", "2/3", 0.5], ["W", "2g", 0, 0, 0.2447], ["S", "2g", 0, 0, 0.4441], ["S", "2h", "1/3", "2/3", 0.0511], ["S", "2i", "2/3", "1/3", 0.1888], ["S", "2i", "2/3", "1/3", 0.3006]]}}, "values": {"formation_energy_eV_per_atom": -0.86, "energy_above_hull_meV_per_atom": 48, "cohesive_energy_eV_per_atom": 5.32, "band_gap_eV": 0.0, "states_at_fermi_level_per_eV_per_atom": 0.08, "unenhanced_sommerfeld_coefficient_mJ_per_K2_per_mol_of_atoms": 0.2, "density_g_per_cm3": 6.64, "volume_Å3_per_atom": 17.92, "magnetic_order": "antiferromagnetic", "kind_of_order_is_decided_in_this_method": true, "net_moment_μB_per_formula_unit": 0.0, "formation_energy_with_spin_orbit_eV_per_atom": -0.842, "band_gap_with_spin_orbit_eV": 0.0, "states_at_fermi_level_with_spin_orbit_per_eV_per_atom": 0.08, "dimensions_of_bonding": 2, "is_polar": false, "nearest_neighbours_Å": {"Cr–S": 2.33, "W–S": 2.4}, "neighbours": {"Cr": "6 S at 2.33 Å [CrS₆ trigonal prism]", "W1 and W2": "6 S at 2.40 Å and 6 W at 3.16 Å [WS₆ trigonal prism]", "S1, S3 and S4": "3 W at 2.40 Å", "S2": "3 Cr at 2.33 Å"}, "shortest_distances_of_other_pairs_Å": {"Cr–Cr": 3.16}, "lowest_mixture_of_other_formulas": [{"formula": "WS2", "space_group": "P6_3/mmc", "share_of_atoms": 0.75, "formation_energy_eV_per_atom": -0.916, "structure_is_from": "the Materials Project"}, {"formula": "Cr2S3", "space_group": "R-3", "share_of_atoms": 0.208, "formation_energy_eV_per_atom": -1.059, "structure_is_from": "the Materials Project"}, {"formula": "S", "share_of_atoms": 0.042}], "energy_above_that_mixture_meV_per_atom": 48}, "notes_on_the_results": {"notes": ["The states at the Fermi level are averaged over about 0.1 eV. Its bands overlap so little that this average may be what gives it most of them, so they and the Sommerfeld coefficient are only rough.", "Through its 6 S, Cr shares edges with 6 Cr. Through its 6 S, each W shares edges with 6 W.", "The strongest bonds, judged by their lengths, form layers, and the shortest contact between those is S–S at 3.60 Å.", "Another structure of this formula, one built by analogy in space group P3m1, lies 17 meV per atom above the crystal.", "A non-collinear magnetic order, of which none was calculated, is likely to be lower.", "In its magnetic order, a distortion shifts atoms by up to 0.01 Å, which is averaged out in the structure that is given.", "It has no gap, as the valence and conduction bands overlap, by at least 0.11 eV.", "With spin–orbit coupling it has no gap, as the valence and conduction bands overlap by at least 0.14 eV. Without it there is none, as they overlap by at least 0.11 eV. The two overlaps come from different k-points, so a change in them needn't all be the coupling's.", "Its bands, in r²SCAN+rVV10, touch or overlap only slightly, and that functional can close a real gap."]}, "run_times": {"relaxation_and_ground_state": ["Our DFT code, r²SCAN+rVV10 single point, 5 runs (12 atoms): from 15 s (64 k-points, spin-polarised) to 20 s (384 k-points, light settings) on 4 vCPUs (AMD EPYC), summing to 87 s.", "Our DFT code, r²SCAN+rVV10 single point, 13 runs (light settings): from 9 s (12 atoms, 294 k-points, spin-polarised) to 84 s (48 atoms, 96 k-points, spin-polarised) on 16 vCPUs (AMD EPYC), summing to 7.0 min.", "Our DFT code, r²SCAN+rVV10 relaxation, 11 runs: from 10 s (12 atoms, 288 k-points, 2 steps) to 3.9 min (48 atoms, 128 k-points, spin-polarised, 2 steps) on 16 vCPUs (AMD EPYC), summing to 14 min.", "Our DFT code, r²SCAN+rVV10 single point with band energies, 2 runs (48 atoms, 128 k-points, spin-polarised): 3.4 min (bands at 14 k-points) and 5.2 min (bands at 81 k-points) on 16 vCPUs (AMD EPYC).", "Our DFT code, r²SCAN+rVV10 single point with density of states (48 atoms, 30 k-points, 240-point k-mesh for the density of states, spin-polarised): 2.6 min on 16 vCPUs (AMD EPYC).", "Our DFT code, r²SCAN+rVV10+SOC single point with density of states (48 atoms, 30 k-points, 240-point k-mesh for the density of states): 63 min on 16 vCPUs (AMD EPYC).", "Our DFT code, r²SCAN+rVV10+SOC single point with band energies (48 atoms, 30 k-points, bands at 16 k-points): 50 min on 16 vCPUs (AMD EPYC).", "Together these used 39 vCPU-hours."]}}